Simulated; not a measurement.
{"formula": "BaMoO3", "space_group": "C222_1", "property": "surface energy and band edges", "of": {"face": "(0 1 0)", "termination": "half a plane of Ba2O2, with 2 O at 0.88 Å beneath it as cut"}, "method": {"name": "r²SCAN+U (U = 2.7 eV on Mo) on a slab", "program": "dft"}, "notes": ["The cut leaves half of one plane on each side, and a face that ends in a whole plane can have very different values.", "The cut breaks 28.0 Ba–O (2.92 to 3.08 Å) and 3.5 Mo–O (1.99 Å) bonds per nm², for the two new faces together.", "In the slab, the orbitals that have a U started from the crystal's own filling. The free atoms were slightly shaken. The outer ions' other fillings weren't searched, and one may lie lower.", "The slab is bare and stoichiometric. A learned potential (PET-OMat) chose its cut and starting positions, from which r²SCAN+U relaxed it.", "The remaining notes are on the crystal's structure and ground state.", "The gap in r²SCAN+U may be too narrow, but a U on Mo or W can also open a gap in a crystal that is really a metal.", "r²SCAN+U can choose the wrong magnetic order, or give one to a crystal that really has none.", "With a U, an order of the d orbitals can distort a crystal far more than it really does."], "caution": "Some of these results are doubtful; see the notes after them.", "values": {"surface_energy_J_per_m2": null, "ionisation_energy_eV": null, "electron_affinity_eV": null}, "structure": {"cell": {"a": 5.899, "b": 10.099, "c": 9.685}, "sites": [["Ba", "4a", 0.0025, 0, 0], ["Ba", "4b", 0, 0.6729, 0.25], ["Mo", "8c", 0.0001, 0.3361, 0.3862], ["O", "4a", 0.5036, 0, 0], ["O", "4b", 0, 0.182, 0.25], ["O", "8c", 0.2337, 0.4132, 0.2568], ["O", "8c", 0.247, 0.2509, 0.0056]], "relaxed_in": "r²SCAN+U (U = 2.7 eV on Mo)", "starting_structure": "a calculated one from the Open Quantum Materials Database", "slab": {"atoms": 80, "thickness_A": 20.2, "surface_cell": {"a": 5.9, "b": 9.69, "gamma": 90.0}}}, "ground_state": {"method": "r²SCAN+U", "program": "dft", "energy_above_hull_meV_per_atom": 73, "magnetic_order": "antiferromagnetic"}, "notes_on_the_results": {"notes": ["The slab, or the cell that it's set against, may not have kept the crystal's state of spins and orbitals. So its figures are unreliable, and none is given as a value.", "The remaining notes are on the crystal's structure and ground state.", "The crystal's relaxation began in space group P6_3/mmc with 20 atoms in the primitive cell, and didn't keep that symmetry.", "The crystal lies 73 meV per atom above another structure of this formula, one built by analogy with a form of SrMoO₃, in space group P4/mmm.", "Another structure of this formula, one from the Materials Project in space group P4/mmm, lies 54 meV per atom below the crystal.", "A U works against bonds between atoms of Mo or W, and favours moments in their place: in our tests with r²SCAN, it removed the pairs of MoO₂'s measured structure, and took the real La₂Mo₂O₇ from 9 to 67 meV per atom above the hull. This crystal has such bonds, so its energy above the hull is probably too high. Here such atoms have moments and lie near enough to bond, so those moments, the structure and any gap may be false."], "on_the_method": {"known_error": "None applies, since it gives no value."}}, "run_times": {"this_property": ["The learned potential PET-OMat, first guess at the structure, which DFT may not use (40 atoms): 11 s on 4 vCPUs (Intel Xeon).", "The learned potential PET-OMat, screening and relaxations of candidate slabs, 5 runs: from 7 s (at most 96 atoms) to 6.2 min (at most 200 atoms, 8 faces) on 16 vCPUs, summing to 15 min.", "r²SCAN+U relaxation in a fixed cell, 8 runs (spin-polarised): from 2.3 min (40 atoms, 30 k-points, 7 steps) to 25 min (120 atoms, 6 k-points, cell with vacuum, 10 steps) on 16 vCPUs (Intel Xeon), summing to 78 min.", "r²SCAN+U single point, 11 runs (spin-polarised): from 28 s (40 atoms, 30 k-points) to 11 min (120 atoms, 8 k-points, cell with vacuum) on 16 vCPUs, summing to 32 min.", "r²SCAN+U single point with band energies, 2 runs (spin-polarised): 22 s (40 atoms, 18 k-points, bands at 1 k-point) and 16 min (120 atoms, 15 k-points, bands at 22 k-points, cell with vacuum) on 16 vCPUs (Intel Xeon).", "HSE06 single point with band energies, 2 runs (40 atoms, 18 k-points, bands at 3 k-points, spin-polarised): 99 s to 1.8 min each on 32 vCPUs (Intel Xeon).", "PBEsol+U single point, 2 runs (40 atoms, 6 k-points, spin-polarised): 23 to 25 s each on 4 vCPUs (AMD EPYC).", "PBEsol+U search for the lowest filling of the orbitals (40 atoms, 6 k-points, spin-polarised, light settings): 8.5 min on 4 vCPUs (AMD EPYC).", "HSE06 single point, with its SCF unconverged, 2 runs (80 atoms, 6 k-points, spin-polarised, cell with vacuum): 19 to 30 min each on 32 vCPUs (Intel Xeon).", "Together these used 66 vCPU-hours.", "These runs were for 4 cuts of its faces together."]}}